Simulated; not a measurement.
{"formula": "LuBiSe3", "space_group": "R3m", "property": "one free layer's structure and bands, and the energy to peel it off the crystal", "method": {"name": "r²SCAN+rVV10", "program": "dft", "known_error": "In our tests its exfoliation energies lay within the wide scatter of measurements for three crystals and 35% under the one measurement for a fourth, the gaps of 11 monolayers were on average a fifth narrower than tunnelling spectra give on a substrate (which itself narrows them), and the ionisation energies of three dichalcogenides were within 0.15 eV of the usual values on a substrate, so that with the narrow gaps their affinities came out 0.4 to 0.6 eV too large, while wide-gap BN's ionisation energy was 1.5 eV too small."}, "notes": ["A layer's two faces differ, and the crystal's layers all point one way, so the free layer's energy includes that of the field across it, which the crystal lacks.", "Here k is in the reciprocal vectors of the layer's cell.", "The layer is polar, so its ionisation energies and affinities are for its lower face and then its upper one, by the heights in its structure.", "The layer's values leave out spin–orbit coupling, which can narrow a gap by up to about 1 eV, and move its edges, where they have Bi states.", "The shortest contact between the crystal's layers is Se–Se.", "The layer was relaxed with about 14 Å of vacuum between its images, keeping its symmetry, and wasn't tested for distortions or unstable vibrations. Its cell is converged to about 0.3% by its stress, with any steps made between relaxations in fixed cells.", "The space group and the ground state are the bulk crystal's, as are the sizes of the errors in the later notes, though their warnings about the method hold for the layer too.", "The remaining notes are on the crystal's structure and ground state.", "The ground state's two gaps alone don't show whether spin–orbit coupling has inverted the bands.", "Without spin–orbit coupling, the gap in r²SCAN+rVV10 of a compound of Pb, Bi or Po can be far wider than the real one, as it is in PbTe and Bi₂Te₃.", "With spin–orbit coupling a gap in r²SCAN+rVV10 is usually too narrow, unless the bands are inverted, so it needn't be nearer the real one than the gap without."], "caution": "Some of these results are doubtful; see the notes after them.", "structure": {"free_layer": {"layer_group_in_its_standard_setting": "p3m1", "cell": {"a": 4.073, "b": 4.073, "gamma": 120.0}, "columns": ["element", "x", "y", "height_Å"], "atoms": [["Lu", 0.0, 0.0, 2.027], ["Bi", 0.3333, 0.6667, -1.78], ["Se", 0.0, 0.0, -3.347], ["Se", 0.6667, 0.3333, 0.233], ["Se", 0.3333, 0.6667, 3.347]], "relaxed_in": "r²SCAN+rVV10"}, "bulk_crystal": {"cell": {"a": 4.065, "c": 29.01}, "sites": [["Lu", "3a", 0, 0, 0], ["Bi", "3a", 0, 0, 0.2016], ["Se", "3a", 0, 0, 0.3805], ["Se", "3a", 0, 0, 0.6066], ["Se", "3a", 0, 0, 0.8146]], "relaxed_in": "r²SCAN+rVV10", "starting_structure": "a guess, made by putting other elements into a structure that a learned potential had relaxed, and scaling its cell"}}, "values": {"exfoliation_energy_meV_per_Å2": 21.2, "exfoliation_energy_meV_per_atom": 61, "layer_band_gap_eV": 1.67, "layer_gap_is_direct": false, "layer_least_direct_gap_eV": 1.87, "layer_valence_top_at": "a point near k = (0.08, 0.06)", "layer_conduction_bottom_at": "Γ", "layer_ionisation_energy_eV": [5.81, 7.04], "layer_electron_affinity_eV": [4.14, 5.36], "layer_step_in_vacuum_level_eV": 1.23, "layer_magnetic_order": "none", "layer_thickness_between_outermost_nuclei_Å": 6.69, "layer_strain_when_freed_percent": 0.2, "layer_spacing_in_the_crystal_Å": 9.67, "shortest_contact_between_layers_Å": 3.75}, "ground_state": {"method": "r²SCAN+rVV10", "program": "dft", "energy_above_hull_meV_per_atom": 37, "magnetic_order": "none"}, "notes_on_the_results": {"notes": ["Where the edges lie is less sure than the gap, since other valleys may come close.", "The layer's gap in HSE06 isn't given, since that is set up only for a layer with a gap of its own whose two faces' vacuum levels differ by under 0.5 eV.", "In the DFT code's r²SCAN+rVV10, with no dipole correction, the layer's gap is 0.91 eV with spin–orbit coupling and 1.69 eV without. Without the dipole correction, the field of the layer's images can move both these results, so neither can be set against the 1.67 eV that it has with that correction.", "The gap with spin–orbit coupling isn't given as a value, since its run lacks a dipole correction."]}, "run_times": {"this_property": ["r²SCAN+rVV10 single point, 7 runs (5 atoms): from 10 s (36 k-points, cell with vacuum) to 20 s (108 k-points) on 4 vCPUs (Intel Xeon), summing to 96 s.", "r²SCAN+rVV10 relaxation in a fixed cell, 3 runs (5 atoms, 36 k-points, cell with vacuum): from 18 s (5 steps) to 22 s (6 steps) on 4 vCPUs (Intel Xeon), summing to 60 s.", "r²SCAN+rVV10 single point with band energies, 6 runs (5 atoms, 36 k-points, cell with vacuum): from 13 s (bands at 21 k-points) to 34 s (bands at 33 k-points) on 4 vCPUs (Intel Xeon), summing to 2.1 min.", "r²SCAN+rVV10+SOC single point with band energies (5 atoms, 25 k-points, bands at 10 k-points, cell with vacuum): 30 s on 4 vCPUs (Intel Xeon).", "r²SCAN+rVV10+SOC single point with band energies (5 atoms, 25 k-points, with a search for the band edges over many further k-points, cell with vacuum): 8 s on 16 vCPUs (Intel Xeon).", "Together these used 23 vCPU-minutes."]}}